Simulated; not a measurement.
{"formula": "ScRuSn", "space_group": "I4/mmm", "property": "plasma frequency and Fermi velocity", "method": {"name": "r²SCAN", "program": "The DFT code and BoltzTraP2 26.3.1", "known_error": "In our tests on 28 metals, its plasma frequencies missed the measured ones by 13% in the median and were mostly too high, most of all in the magnets Fe and FeSn, at 1.7 and 2.6 times the measured."}, "notes": ["BoltzTraP2 interpolated the bands from 161 irreducible k-points. The sums over the Fermi surface are at 300 K, without spin–orbit coupling. The plasma frequency is Drude's, unscreened. All electrons are taken to have one mean free path λ, which isn't calculated. Correlations that make electrons heavier are left out."], "structure": {"cell": {"a": 4.322, "c": 13.078}, "sites": [["Sc", "4e", 0, 0, 0.1294], ["Ru", "4c", 0, 0.5, 0], ["Sn", "4e", 0, 0, 0.371]], "relaxed_in": "r²SCAN", "starting_structure": "a calculated one from the Open Quantum Materials Database"}, "values": {"plasma_frequency_eV": 3.2, "rms_fermi_velocity_1e5_m_per_s": 5.53, "resistivity_times_mean_free_path_1e-16_ohm_m2": 29.4, "lowest_plasma_frequency_eV": 1.58, "highest_plasma_frequency_eV": 3.75, "resistivity_times_mean_free_path_along_best_axis_1e-16_ohm_m2": 21.6, "resistivity_times_mean_free_path_along_worst_axis_1e-16_ohm_m2": 105}, "ground_state": {"method": "r²SCAN", "program": "dft", "energy_above_hull_meV_per_atom": 0, "magnetic_order": "none"}, "notes_on_the_results": {"notes": ["The plasma frequency is 3.75 eV in the ab plane and 1.58 along c, with a root mean square of 3.20. On their own k-mesh, these sums have 0.26 states per eV and atom at the Fermi level.", "The resistivity times λ is 21.6 × 10⁻¹⁶ Ω m² in the ab plane and 105 along c, with a harmonic mean of 29.4."]}, "run_times": {"this_property": ["r²SCAN single point with band energies, 2 runs (6 atoms, 400 k-points): 11 s (bands at 65 k-points) and 16 s (bands at 161 k-points) on 4 vCPUs (AMD EPYC).", "r²SCAN single point with band energies (6 atoms, 400 k-points, bands at 320 k-points): 10 s on 16 vCPUs (AMD EPYC).", "BoltzTraP2, band interpolation and Boltzmann transport, 2 runs (6 atoms, 5 bands): 6 s (65 irreducible k-points) and 6 s (161 irreducible k-points) on 4 vCPUs (AMD EPYC).", "Together these used 5.3 vCPU-minutes."]}}